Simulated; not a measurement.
{"formula": "CaZrGeO5", "space_group": "P-1", "property": "Seebeck coefficient against doping and temperature", "of": {"carriers": "holes"}, "method": {"name": "Boltzmann equation at a constant relaxation time, on HSE06's bands with spin–orbit coupling, as our own script fitted them to its levels and r²SCAN's", "program": "The DFT code and BoltzTraP2 26.3.1"}, "notes": ["BoltzTraP2 interpolated the bands from 640 k-points that symmetry leaves distinct, and misses further points near the edges by about 4 meV.", "Each mass is that of one parabolic band with as many holes and the same conductivity or Seebeck coefficient.", "The values without an axis are for grains of all orientations side by side. In so low a symmetry the axes are the conductivity's principal ones, which are found anew at each doping and temperature.", "While one sign of carrier conducts, the coefficient depends on how the relaxation time changes with energy, and not on its length. The second set of values has scattering in proportion to the density of states, which in doped crystals missed measurements by more, nearly always falling short, and sometimes had the wrong sign.", "Doping only moves the Fermi level in the static crystal's bands, which is crude at 10²¹ per cm³. Phonon drag and polarons are left out, and whether the crystal can be so doped or so heated isn't calculated.", "The remaining notes are on the crystal's structure and ground state.", "The gap in r²SCAN is typically 20 to 30% too narrow, by our tests."], "caution": "Some of these results are doubtful; see the notes after them.", "structure": {"cell": {"a": 5.579, "b": 5.79, "c": 7.469, "alpha": 104.42, "beta": 101.78, "gamma": 107.29}, "sites": [["Ca", "2i", 0.3462, 0.6811, 0.2052], ["Zr", "1a", 0, 0, 0], ["Zr", "1b", 0, 0, 0.5], ["Ge", "2i", 0.3148, 0.6747, 0.7508], ["O", "2i", 0.0734, 0.6627, 0.8728], ["O", "2i", 0.1028, 0.9303, 0.2509], ["O", "2i", 0.2829, 0.3748, 0.6045], ["O", "2i", 0.3112, 0.891, 0.6251], ["O", "2i", 0.3975, 0.2459, 0.0567]], "relaxed_in": "r²SCAN", "starting_structure": "a calculated one from the Materials Project"}, "values": {"net_doping_per_cm3": [1e+18, 1e+19, 1e+20, 1e+21], "seebeck_coefficient_microvolt_per_K": {"300 K": [755, 557, 359, 162], "600 K": [808, 609, 411, 212], "900 K": [837, 638, 440, 241]}, "seebeck_coefficient_with_scattering_by_density_of_states_microvolt_per_K": {"300 K": [675, 478, 286, 125], "600 K": [773, 574, 377, 184], "900 K": [814, 616, 418, 221]}, "seebeck_coefficient_by_axis_microvolt_per_K": {"best conducting": {"300 K": [764, 565, 366, 163], "600 K": [805, 607, 408, 208], "900 K": [831, 632, 434, 234]}, "second": {"300 K": [727, 529, 334, 156], "600 K": [814, 615, 417, 224], "900 K": [853, 655, 457, 260]}, "third": {"300 K": [728, 530, 335, 162], "600 K": [820, 621, 424, 230], "900 K": [858, 660, 462, 264]}}, "conductivity_over_relaxation_time_1e18_per_ohm_m_s": {"300 K": [0.012, 0.12, 1.2, 11], "600 K": [0.0084, 0.084, 0.83, 7.7], "900 K": [0.0062, 0.062, 0.62, 5.8]}, "conductivity_over_relaxation_time_by_axis_1e18_per_ohm_m_s": {"best conducting": {"300 K": [0.027, 0.27, 2.7, 26], "600 K": [0.019, 0.19, 1.9, 18], "900 K": [0.014, 0.14, 1.4, 13]}, "second": {"300 K": [0.0056, 0.056, 0.54, 4.5], "600 K": [0.0037, 0.037, 0.36, 3.4], "900 K": [0.0029, 0.029, 0.29, 2.7]}, "third": {"300 K": [0.0031, 0.031, 0.3, 2.4], "600 K": [0.0021, 0.021, 0.21, 1.9], "900 K": [0.0017, 0.017, 0.17, 1.6]}}, "fermi_level_below_the_valence_band_top_eV": {"300 K": [-0.16, -0.1, -0.04, 0.03], "600 K": [-0.38, -0.26, -0.14, -0.01], "900 K": [-0.62, -0.44, -0.26, -0.08]}, "conductivity_mass_in_electron_masses": {"300 K": [2.4, 2.4, 2.4, 2.6], "600 K": [3.4, 3.4, 3.4, 3.6], "900 K": [4.5, 4.5, 4.6, 4.8]}, "seebeck_mass_in_electron_masses": {"300 K": [7.6, 7.6, 7.5, 6.8], "600 K": [5.7, 5.7, 5.7, 5.3], "900 K": [4.8, 4.8, 4.7, 4.5]}, "highest_power_factor_over_relaxation_time_1e10_W_per_m_K2_s": {"300 K": 29, "600 K": 35, "900 K": 34}, "doping_at_that_power_factor_per_cm3": {"300 K": 8e+20, "600 K": 1e+21, "900 K": 1e+21}, "seebeck_coefficient_at_that_power_factor_microvolt_per_K": {"300 K": 185, "600 K": 212, "900 K": 241}, "gap_of_these_bands_eV": 5.64}, "ground_state": {"method": "r²SCAN", "program": "dft", "energy_above_hull_meV_per_atom": 10, "magnetic_order": "none"}, "notes_on_the_results": {"notes": ["The bands are r²SCAN's, corrected by a fit to HSE06's own levels at 40 k-points. Near the edges the fit misses a point that is left out of it by about 4 meV, on average.", "The bands have a gap of 5.64 eV, against a gap of 4.53 eV in r²SCAN with spin–orbit coupling.", "Within 0.3 eV of their top, the valence bands have maxima at a point near k = (0.11, 0.25, −0.35) (2 valleys), at Γ (one valley, 0.03 eV lower) and at a point near k = (0.22, 0.29, −0.48) (2 valleys, 0.21 eV lower). Here k is in the reciprocal axes of the conventional cell. Valleys with a barrier of under 15 meV between them count as one.", "The highest power factor is sought among the dopings of 10¹⁷ to 10²¹ per cm³ that give the coefficient the carriers' own sign, and leave the Fermi level within 0.5 eV of the gap. At 600 and 900 K it is still rising at one of those limits."], "on_the_method": {"known_error": "In our only tests with gaps over 1 eV in r²SCAN, on three oxides and TiCoSb, whose gaps reach 2.2 eV, it fell short of all 14 measured coefficients, typically by a third."}}, "run_times": {"this_property": ["r²SCAN+SOC single point with band energies, 10 runs (16 atoms, 48 k-points): from 19 s (bands at 10 k-points) to 48 s (bands at 39 k-points) on 16 vCPUs, summing to 6.4 min.", "Gaussian-process model of a hybrid's correction to the bands, 3 runs: 3 to 5 s each on 4 vCPUs (AMD EPYC), summing to 13 s.", "HSE06+SOC single point with band energies, 2 runs (16 atoms, 18 k-points, light settings): 1.8 min (bands at 12 k-points) and 2.6 min (bands at 18 k-points) on 16 vCPUs (AMD EPYC).", "BoltzTraP2, band interpolation and Boltzmann transport (16 atoms, 15 bands, 640 irreducible k-points): 10 s on 4 vCPUs (AMD EPYC).", "BoltzTraP2, band interpolation and search for valleys (16 atoms, 15 bands, 640 irreducible k-points): 6 s on 4 vCPUs (AMD EPYC).", "Together these used 2.9 vCPU-hours."]}}